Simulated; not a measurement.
{"formula": "BaSr3Pd", "space_group": "Cmmm", "property": "orbital make-up of the electronic states", "method": {"name": "r²SCAN+rVV10, with Löwdin's projections of the states", "program": "our DFT code", "known_error": "In our tests on 61 crystals, our DFT code and VASP agreed within 0.05 eV on a centre and 1 point on a share nine times in ten, but another choice of orbitals often changes a share by 10 to 60% of itself, and typically moves a centre by 0.1 eV, or by 0.3 for an early metal's d and 0.7 for a metal's p."}, "notes": ["Our DFT code projects the states on free atoms' orbitals, made orthogonal by Löwdin's method, and our own script averages over energy, so counts and shares are approximate.", "A shell's centre is the mean energy of the middle 80% of its filled states, over all its element's atoms, and its marks are the means around their 10% and 90% points. Its count includes its share of the bonds, so a formally empty shell has one too.", "Energies are from the Fermi level, and states are counted down to −12 eV, or −17 for Ba 5p. A shell may have gaps between its marks, so its centre is a mean and needn't be a level. Weight in a distant band can pull a mark far out, and the centre too.", "Densities of states are of both spins, and are converged to about 5%, except beside narrow peaks and in dips. Those at the Fermi level are averaged over about 0.1 eV, so beside a steep edge they take in its tail.", "The rest of the states lies in shells that aren't named, such as most elements' outer s, or in no orbital, as between the atoms. Most metals' empty p shells aren't projected on, so their neighbours' counts and shares take in part of that weight.", "The empty d shells of Ba and Sr are projected on for the shares, and not for the counts.", "The d shells of Ba and Sr are wide enough to take in part of the neighbours' states, so their weight at the Fermi level can be too high.", "These states are calculated without spin–orbit coupling, which would split Ba 5p."], "values": {"filled_shells": {"Ba 5p": {"electrons_per_atom": 6.0, "centre_eV": -14.51, "lower_mark_eV": -14.6, "upper_mark_eV": -14.4}, "Pd 4d": {"electrons_per_atom": 9.7, "centre_eV": -3.04, "lower_mark_eV": -3.2, "upper_mark_eV": -2.9}}, "states_at_the_fermi_level_per_eV_per_atom": 0.65, "mean_states_per_eV_per_atom_in_ranges_from_the_fermi_level": {"−1.5 to 0 eV": 0.69, "−0.3 to 0 eV": 0.75, "0 to 0.3 eV": 0.53, "0 to 1.5 eV": 1.32}, "shares_at_the_fermi_level_percent": {"Sr 4d": 48, "Ba 5d": 25, "Pd 4d": 1, "the rest": 26}, "states_at_the_fermi_level_per_eV_per_atom_of_its_element": {"Ba 5d": 0.81, "Sr 4d": 0.52, "Pd 4d": 0.037}}, "structure": {"cell": {"a": 8.622, "b": 12.518, "c": 8.659}, "sites": [["Ba", "4i", 0, 0.2432, 0], ["Sr", "4j", 0, 0.2604, 0.5], ["Sr", "8o", 0.2463, 0, 0.2566], ["Pd", "2a", 0, 0, 0], ["Pd", "2c", 0.5, 0, 0.5]], "relaxed_in": "r²SCAN+rVV10", "starting_structure": "a calculated one from the Alexandria database"}, "ground_state": {"method": "r²SCAN+rVV10", "program": "our DFT code", "energy_above_hull_meV_per_atom": 5, "magnetic_order": "none"}, "notes_on_the_results": {"notes": ["Within 1.5 eV of the Fermi level the density of states, per eV and atom and averaged over about 0.1 eV, is highest (1.87) at the upper end of that range. Within 1.5 eV of the Fermi level it is lowest (0.48) at the lower end of that range."]}, "run_times": {"this_property": ["Our DFT code, r²SCAN+rVV10 single point with density of states, 2 runs (10 atoms, 100 k-points, 800-point k-mesh for the density of states): 58 s each on 16 vCPUs (Intel Xeon).", "Of these, the runs added for the analysis of the shells (methods run: r²SCAN+rVV10) used 15 vCPU-minutes.", "Of these, the runs added for the analysis of the Fermi level (methods run: r²SCAN+rVV10) used 15 vCPU-minutes.", "A calculation may also rest on runs that weren't added for it."]}}